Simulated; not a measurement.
{"formula": "BaSr3Ca2Mo2O12", "space_group": "R3m", "property": "large polarons", "method": {"name": "r²SCAN, by Fröhlich's model and Feynman's solution of it, from the band masses, the Born charges and the vibrations at Γ", "program": "dft", "known_error": "In our tests on six simple semiconductors and halides, the electrons' coupling lay within 20% of the value that follows from measurements in five (listed by Devreese, arXiv:cond-mat/0004497) and was half of it in CuCl (whose measured phonon we took from memory), and holes, edges of d or f bands and compounds of Pb, Bi or Po weren't tested."}, "notes": ["The remaining notes are on the crystal's structure and ground state.", "The gap in r²SCAN is typically 20 to 30% too narrow, by our tests."], "values": {"electron_frohlich_coupling": null, "electron_polaron_binding_meV": null, "electron_polaron_mass_m_e": null, "hole_frohlich_coupling": null, "hole_polaron_binding_meV": null, "hole_polaron_mass_m_e": null, "mean_longitudinal_polar_phonon_meV": null}, "structure": {"cell": {"a": 5.842, "c": 28.94}, "sites": [["Ba", "3a", 0, 0, -0.0011], ["Sr", "3a", 0, 0, 0.2416], ["Sr", "3a", 0, 0, 0.4948], ["Sr", "3a", 0, 0, 0.7472], ["Ca", "3a", 0, 0, 0.1242], ["Ca", "3a", 0, 0, 0.6242], ["Mo", "3a", 0, 0, 0.3753], ["Mo", "3a", 0, 0, 0.8747], ["O", "9b", 0.1568, 0.8432, 0.3394], ["O", "9b", 0.1559, 0.8441, 0.8376], ["O", "9b", 0.1798, 0.8202, 0.58], ["O", "9b", 0.1822, 0.8178, 0.0823]], "relaxed_in": "r²SCAN", "starting_structure": "a calculated one from the Materials Project"}, "ground_state": {"method": "r²SCAN", "program": "dft", "energy_above_hull_meV_per_atom": 52, "magnetic_order": "none"}, "notes_on_the_results": {"notes": ["A vibration at Γ is imaginary, at 169i cm⁻¹, so the crystal would distort. That vibration's kinetic energy is 100% O. The model can't be solved with that vibration. ε∞, which doesn't depend on the vibrations, is 4.32."]}, "run_times": {"this_property": ["r²SCAN DFPT Γ-point phonons, permittivity and Born charges with their ground state (20 atoms, 64 k-points, further k-points of its own for the field's response): 7.0 min on 4 vCPUs (Intel Xeon Platinum 8488C).", "r²SCAN single point with band energies, 2 runs (20 atoms, 32 k-points): 13 s (bands at 56 k-points) and 27 s (bands at 98 k-points) on 16 vCPUs (Intel Xeon).", "r²SCAN single point with band energies, 3 runs (20 atoms, 32 k-points): from 11 s (bands at 1 k-point) to 16 s (bands at 11 k-points) on 4 vCPUs (Intel Xeon), summing to 42 s.", "Together these used 42 vCPU-minutes."]}}